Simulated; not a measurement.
{"title": "Al(CH₃)₂* → AlCH₃* + CH₃(g), at a surface P atom on GaP(110)", "sort": "desorption of a radical", "process": "epitaxy on GaP from the vapour, or its doping, pretreatment or contamination", "equation": "Al(CH₃)₂* → AlCH₃* + CH₃(g)", "surface": "GaP(110): unreconstructed, and the face of cleavage rather than the usual one of growth. It is clean but for the reacting site. The site is two bonded surface atoms (Ga and P), of which the first bears CH₃ and the second Al(CH₃)₂. The step takes place at the second of those two atoms. In the equation, * marks a group on the surface.", "series": [{"series": "desorption of a radical, as the reaction changes (crystal: GaP; face: (110); cover of the other sites: none; other atom's group: CH₃; at a surface P atom)", "what_changes": "the reaction", "here": "Al(CH₃)₂* → AlCH₃* + CH₃(g)"}, {"series": "desorption of a radical, as the crystal changes (reaction: Al(CH₃)₂* → AlCH₃* + CH₃(g); face: (110); cover of the other sites: none; group's atom: the anion; other atom's group: CH₃)", "what_changes": "the crystal", "here": "GaP, at a surface P atom"}], "method": {"slab": "The slab has 5 atomic layers, and was built at the bulk's r²SCAN+rVV10 lattice constants. Its lowest layer is held, as is the underside's ending of H. The top's reconstruction and cover were chosen, and weren't tested against others. For this record DFT relaxed all but the 24 held atoms of the slab's 85 (AlGa₃₀P₃₀C₃H₂₁), in a periodic cell of 11.53 by 10.87 Å at 90° (1.25 nm²) that is 25 Å high.", "dft": "Plane-wave PAW DFT in our DFT code, with a cutoff of 510 eV (around which the plane waves fade out), a 2×2 mesh of k-points shifted from Γ by 0.5 and 0.5 of a step, Gaussian smearing of 0.02 eV and a dipole correction. Each gas is one molecule in a box, at the same cutoff. Structures were converged on r²SCAN+rVV10's own forces, to 0.03 eV/Å unless a doubt says otherwise, by our optimiser, in which a learned potential only chooses the next point. Each energy is then a single point with a search for lower electronic states, magnetic ones included. The values in HSE06-D3(BJ), rev-vdW-DF2, RPBE and ωB97M-V are such single points on r²SCAN+rVV10's structures, and not those methods' own minima or saddles. RPBE has no dispersion term, so can put a state that dispersion binds, as it does a large adsorbed molecule, far too high.", "search": "Where a state's sites or forms were searched, that was done with the potential PET-MAD (PET-MAD-S 1.6, learned from r²SCAN without spin), with D3(BJ) added. DFT relaxed the lowest few, and its lowest is given, passing over any that were seen to have split or swapped atoms. A lower form may exist."}, "known_errors": ["Too few measurements were found to check this sort of step. Against the measured barrier to methyl's desorption from GaAs(001), whose face and coverage needn't be ours, r²SCAN+rVV10 was 0.37 eV too low (19% of its size). On the same structures the error was 0.26 eV (13%) in HSE06-D3(BJ), 0.36 eV (18%) in rev-vdW-DF2, 0.74 eV (38%) in RPBE.", "On our structures, mostly of non-metals, VASP's single points repeated 133 of r²SCAN+rVV10's barriers to 0.008 eV on average (1% of their mean size), and 159 reaction energies to 0.012 eV (1%). A finer k-mesh moved such values by under 0.01 eV on average (under 1%), and by 0.17 eV at most.", "Energies are electronic ones, extrapolated to no smearing, with no zero-point, thermal or entropy terms and no spin–orbit coupling. They hold for this slab and coverage, and the slab's size wasn't varied for this case."], "values": [{"quantity": "desorption energy", "definition": "The energy that it takes to break the Al–C bond and carry the radical to the gas, with the surface relaxed before and after. No path between the two was calculated.", "eV": {"r²SCAN+rVV10": 2.59, "HSE06-D3(BJ)": 2.78, "rev-vdW-DF2": 2.64, "RPBE": 1.95}, "agreement": "The slab's 3 methods with dispersion agree on the sign, and span 0.19 eV, or 7% of r²SCAN+rVV10's value. RPBE, without dispersion, has the same sign as r²SCAN+rVV10."}], "states": {"about": "All of these are r²SCAN+rVV10's, unless a key names another method. An atom's number is its place in the cell, and a bonded neighbour is any atom within about 1.3 times the sum of the covalent radii, which at a saddle can be a mere contact. Atoms' moments are Hirshfeld's. A slab's gap and edges are those of the whole thin slab at its k-points, surface states and underside included, so they aren't the material's own. Those points omit Γ, so they can overstate even the slab's gap, and serve only to compare states. Where a molecule has no bound empty level, its LUMO is a state of its box. The dipole is the whole cell's, and is positive where its positive end is on top.", "each": [{"state": "the surface before", "formula": "AlGa₃₀P₃₀C₃H₂₁", "forms_relaxed_by_dft": 2, "bonded_neighbours_Å": {"Al77": "C82 1.95, C78 1.95, P2 2.35", "C78": "H80 1.09, H81 1.09, H79 1.10, Al77 1.95"}, "bader_charges_e": {"Al77": 2.28, "C78": -0.8}, "gap_eV": {"r²SCAN+rVV10": 1.92, "HSE06-D3(BJ)": 2.39}, "band_edges_from_the_vacuum_eV": {"r²SCAN+rVV10": {"highest_filled": -5.31, "lowest_empty": -3.39}, "HSE06-D3(BJ)": {"highest_filled": -5.58, "lowest_empty": -3.18}}, "dipole_e_Å": 0.07, "positions_Å": "P2 3.87 1.26 14.96; Al77 3.76 -0.58 16.41; C78 5.46 -1.25 17.08; H79 5.77 -0.61 17.92; H80 5.38 -2.26 17.48; H81 6.31 -1.19 16.39; C82 2.06 -1.23 17.11"}, {"state": "the surface after", "formula": "AlGa₃₀P₃₀C₂H₁₈", "forms_relaxed_by_dft": 2, "bonded_neighbours_Å": {"Al77": "C78 1.95, P2 2.46, P1 2.53, Ga10 2.93"}, "bader_charges_e": {"Al77": 1.88}, "moments_muB": {"cell": 1.0, "Ga10": 0.26, "Al77": 0.26}, "gap_eV": {"r²SCAN+rVV10": 1.0, "HSE06-D3(BJ)": 1.31}, "band_edges_from_the_vacuum_eV": {"r²SCAN+rVV10": {"highest_filled": -5.28, "lowest_empty": -4.27}, "HSE06-D3(BJ)": {"highest_filled": -5.48, "lowest_empty": -4.16}}, "dipole_e_Å": -0.08, "positions_Å": "P1 0.11 1.13 15.01; P2 3.73 1.10 15.04; Ga10 1.92 -2.84 14.79; Al77 1.95 -0.23 16.10; C78 1.87 -0.32 18.05"}, {"state": "CH₃ in the gas", "formula": "CH₃", "bonded_neighbours_Å": {"C1": "H4 1.08, H3 1.08, H2 1.08"}, "bader_charges_e": {"C1": -0.1}, "moments_muB": {"molecule": 1.0, "C1": 0.82}, "homo_lumo_gap_eV": {"r²SCAN+rVV10": 3.84, "HSE06-D3(BJ)": 4.4}}]}, "run_times": ["relaxations with the learned potential PET-MAD and D3(BJ), 2 runs (81 to 85 atoms): 94 to 147 s each on 8 vCPUs (AMD EPYC).", "r²SCAN+rVV10 relaxation in our DFT code, with the learned potential PET-MAD choosing the steps, 4 runs (81 to 85 atoms): 142 to 670 s each on 16 vCPUs (AMD EPYC, Intel Xeon).", "r²SCAN+rVV10 single point in our DFT code, with a search for lower electronic states, 4 runs (81 to 85 atoms): 121 to 326 s each on 16 vCPUs (AMD EPYC, AMD EPYC 9755, Intel Xeon 6975P-C).", "rev-vdW-DF2 single point in our DFT code, with a search for lower electronic states, 2 runs (81 to 85 atoms): 95 to 251 s each on 16 vCPUs (Intel Xeon).", "RPBE single point in our DFT code, with a search for lower electronic states, 2 runs (81 to 85 atoms): 99 to 178 s each on 16 vCPUs (AMD EPYC).", "HSE06-D3(BJ) single point in our DFT code, with a search for lower electronic states, 2 runs (81 to 85 atoms): 599 to 613 s each on 16 vCPUs (AMD EPYC, Intel Xeon).", "ωB97M-V single point in our DFT code, with a search for lower electronic states (85 atoms): 1,976 s on 16 vCPUs (Intel Xeon).", "r²SCAN+rVV10 relaxation of a molecule in our DFT code, with the learned potential PET-MAD choosing the steps (4 atoms): 38 s on 8 vCPUs (AMD EPYC).", "r²SCAN+rVV10 single point of a molecule in our DFT code, with a search for lower electronic states (4 atoms): 19 s on 8 vCPUs (AMD EPYC).", "rev-vdW-DF2 single point of a molecule in our DFT code, with a search for lower electronic states (4 atoms): 12 s on 8 vCPUs (AMD EPYC).", "RPBE single point of a molecule in our DFT code, with a search for lower electronic states (4 atoms): 8 s on 8 vCPUs (AMD EPYC).", "HSE06-D3(BJ) single point of a molecule in our DFT code, with a search for lower electronic states (4 atoms): 12 s on 8 vCPUs (AMD EPYC).", "ωB97M-V single point of a molecule in our DFT code, with a search for lower electronic states (4 atoms): 27 s on 8 vCPUs (AMD EPYC)."]}